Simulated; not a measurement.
{"formula": "Na3TmY2S6", "space_group": "C2/m", "property": "band gap", "method": {"name": "HSE06, without phonons or spin–orbit coupling", "program": "our DFT code", "known_error": "In our tests on six semiconductors with 4f electrons in the core, HSE06's gap was narrower than the measured one, mostly an edge of absorption, by 0.35 eV on average and by up to 0.6."}, "notes": ["HSE06's band edges were sought on its k-mesh, at points where the ground state's bands lie at or near their edges, and where its own levels pointed to a narrower gap. So a place that symmetry doesn't fix is usually taken from those bands, and is only rough.", "Real 4f levels can lie within the gap, and absorb light below it.", "Coordinates of k are in the reciprocal axes of the conventional cell.", "The remaining notes are on the crystal's structure and ground state.", "Tm is calculated as trivalent, with its 4f electrons held in the core, so their moment and levels are left out. Its PAW file is pslibrary's, regenerated with an added f projector that was set by agreement with VASP.", "Tm's empty 4f level may really lie below the conduction band, and narrow the gap."], "structure": {"cell": {"a": 6.849, "b": 11.865, "c": 6.998, "beta": 109.05}, "sites": [["Na", "2a", 0, 0, 0], ["Na", "4g", 0, 0.3331, 0], ["Tm", "2d", 0, 0.5, 0.5], ["Y", "4h", 0, 0.1666, 0.5], ["S", "4i", 0.2462, 0, 0.7271], ["S", "8j", 0.2406, 0.3352, 0.7275]], "relaxed_in": "r²SCAN", "starting_structure": "a calculated one from the Alexandria database"}, "values": {"band_gap_eV": 3.27, "gap_type": "indirect", "valence_top_at": "Γ", "conduction_bottom_at": "zone-boundary point k = (0.5, 0.5, −0.5)", "least_direct_gap_eV": 3.65, "least_direct_gap_at": "near k = (0, 0.86, 0.01)"}, "ground_state": {"method": "r²SCAN", "program": "our DFT code", "energy_above_hull_meV_per_atom": 0, "band_gap_eV": 2.72, "magnetic_order_without_4f_moments": "none"}, "run_times": {"this_property": ["Our DFT code, HSE06 single point with band energies (12 atoms, 36 k-points, bands at 5 k-points): 69 s on 16 vCPUs (Intel Xeon)."]}}